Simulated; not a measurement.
{"formula": "CuO", "space_group": "P4_2/mmc", "property": "the optical frequencies, with the atoms that move in each", "method": {"name": "lattice dynamics at Γ, starting from the crystal as relaxed in r²SCAN+D3", "program": "our DFT code", "run_in": "r²SCAN+D3", "as_run": ["Our DFT code calculated the vibrations at Γ from displacements in r²SCAN+D3, for the relaxed crystal, in its magnetic order and averaged over that order's domains."], "in_general": "The harmonic frequencies at the zone centre of the primitive cell are calculated in the ground state's own method and magnetic order, for a metal or an insulator. They leave out the longitudinal shift, anharmonicity and the rest of the zone, so they can't show that a crystal is stable. Against 15 or more crystals' measurements, r²SCAN's and HSE06's highest frequency was typically 2 or 3% off, more if soft. Our DFT code gives the force constants, or VASP the forces on displaced atoms, from which our own scripts take them. The scripts impose the crystal's symmetry and the acoustic sum rule, and find the modes."}, "notes": ["Our DFT code calculated the vibrations at Γ from displacements in r²SCAN+D3, for the relaxed crystal, in its magnetic order and averaged over that order's domains."], "structure": {"cell": {"a": 2.878, "c": 5.134}, "sites": [["Cu", "2c", 0, 0.5, 0], ["O", "2e", 0, 0, 0.25]], "relaxed_in": "r²SCAN+D3", "starting_structure": "a measured one from the Crystallography Open Database"}, "values": {"lowest_optical_vibration_at_Γ_in_cm⁻¹": 177, "highest_vibration_at_Γ_without_the_longitudinal_shift_in_cm⁻¹": 624}, "notes_on_the_results": {"notes": ["Optical vibrations at Γ in cm⁻¹, each with the element that has the largest share of its kinetic energy: 177 (×2, 95% Cu), 320 (100% Cu), 324 (×2, 100% O), 511 (×2, 75% O), 544 (80% O), 624 (100% O). In a polar crystal these are the transverse frequencies.", "Each element's frequency in cm⁻¹, if one of its atoms moved in every primitive cell, all in step, with the other atoms held, as a root mean square over sites and directions: Cu 243 and O 453. That leaves out the forces between an atom and its own copies, the nearest 2.9 Å away, so an atom that moved alone could be far faster. The root mean square of all the frequencies at Γ, with the three acoustic ones as zero, is 363 cm⁻¹."]}, "run_times": {"this_calculation": ["Our DFT code, r²SCAN+D3 finite-difference Γ-point phonons with their ground state (8 atoms, 243 k-points, spin-polarised): 5.0 min on 16 vCPUs (AMD EPYC)."]}}